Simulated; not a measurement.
{"formula": "CsRb4CuO2Se", "space_group": "P4/mmm", "property": "electric field gradients and quadrupole couplings", "method": {"name": "r²SCAN+rVV10", "program": "dft", "known_error": "In our tests on 74 crystals, 83 quadrupole couplings of various elements lay typically 10% from the measured ones, and within 25% four times in five, though small ones can be far off."}, "notes": ["The gradients are for atoms at rest. Vzz is the tensor's principal value of largest size. A coupling is the size of eQVzz/h, for the isotope's tabulated quadrupole moment Q (Stone, IAEA, INDC(NDS)-0833, 2021).", "The remaining notes are on the crystal's structure and ground state.", "r²SCAN binds monovalent Cu in oxides too weakly against divalent Cu and the metal, by about 0.1 eV for each Cu atom in our test against measurement. So it makes Cu₂O unstable against CuO and Cu, though the real one is stable.", "r²SCAN+rVV10 puts Cu's and Ag's filled d levels too high, so such a compound's gap is typically 0.6 to 1.1 eV too narrow, and can close."], "values": {"sites": {"Cs": {"Vzz_1e21_V_per_m2": -15.4, "asymmetry": 0.0, "isotope": "133Cs", "quadrupole_coupling_size_MHz": 1.28, "highest_NQR_line_MHz": 0.274}, "Rb": {"Vzz_1e21_V_per_m2": -12.1, "asymmetry": 0.1, "isotope": "87Rb", "quadrupole_coupling_size_MHz": 39.2, "highest_NQR_line_MHz": 19.6}, "Cu": {"Vzz_1e21_V_per_m2": -9.97, "asymmetry": 0.0, "Vzz_axis": "along c (towards a neighbouring O)", "isotope": "63Cu", "quadrupole_coupling_size_MHz": 53.1, "highest_NQR_line_MHz": 26.5}, "O": {"Vzz_1e21_V_per_m2": 5.22, "asymmetry": 0.0, "isotope": "17O", "quadrupole_coupling_size_MHz": 3.23, "highest_NQR_line_MHz": 0.97}, "Se": {"Vzz_1e21_V_per_m2": 2.17, "asymmetry": 0.0}}}, "structure": {"cell": {"a": 5.523, "c": 9.311}, "sites": [["Cs", "1a", 0, 0, 0], ["Rb", "4i", 0, 0.5, 0.2612], ["Cu", "1b", 0, 0, 0.5], ["O", "2g", 0, 0, 0.309], ["Se", "1c", 0.5, 0.5, 0]], "relaxed_in": "r²SCAN+rVV10", "starting_structure": "a calculated one from the Open Quantum Materials Database"}, "ground_state": {"method": "r²SCAN+rVV10", "program": "dft", "energy_above_hull_meV_per_atom": 5, "magnetic_order": "none"}, "notes_on_the_results": {"notes": ["By Löwdin's projections, Cu's d orbitals hold 9.56 electrons, and dxy + dx²−y² − (dxz + dyz)/2 − dz² is +0.41, with z along the axis of Vzz. These counts move charge from anions to cations, so they compare only between sites with like neighbours, and to about 0.03 electron. A positive imbalance makes Vzz more positive, but uneven p orbitals, which aren't counted, often outweigh it."]}, "run_times": {"this_property": ["r²SCAN+rVV10 single point with electric field gradients (9 atoms, 128 k-points): 23 s on 4 vCPUs (Intel Xeon).", "r²SCAN+rVV10 single point (9 atoms, 128 k-points): 25 s on 4 vCPUs (Intel Xeon).", "Together these used 3.2 vCPU-minutes."]}}